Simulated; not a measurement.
{"material": "amorphous SiO₂/largely crystalline HfO₂ with an oxide layer of 50% Ba and 50% Nd", "family": "dipole layers between amorphous silica and largely crystalline hafnia", "design": {"dopant": "Ba", "codopant": "Nd", "share": 50}, "added_cations_1e14_per_cm2": {"Ba": 3.63, "Nd": 3.63}, "method": "Learned potentials made this structure. NEP89 quenched the two films, and PET-MAD relaxed them, and then, with every mass set to 25 u, melted the middle of the stack at 5000 K, held it at 3200 K for 4.5 ps, cooled it to 1400 K in 9 ps and then to 100 K, and relaxed it. r²SCAN in our DFT code at 500 eV (PAW, Γ point, dipole correction) then relaxed it for up to 12 steps, towards 0.12 eV/Å. Atoms tagged 0 stayed where the potentials put them, and those tagged 2 moved as one body. The undoped stacks' and crystalline oxides' values were calculated beforehand in our DFT code, with the same PAW files. A threshold shift is the vacuum step of a blank, which is the same stack with a layer of HfO₂, less this stack's. The learned potential is poor for open 4f shells, so it melted La in place of Nd, and only the DFT relaxation tells the two apart. There Nd is trivalent, with its 4f electrons held in the core, so their levels are left out of the gap.", "check_against_measurements": "This method missed its check: for six elements, differences between mean shifts were 0.32 V off, where 0.25 was allowed and predicting no change gives 0.44. That supports a large change's direction, and not its size. The other quantities are unchecked. No measured shift was compared for Ba. No measured shift was compared for Nd.", "limits": "There is no silicon channel, gate metal or fixed charge, and the layer was put at the interface by hand. The potentials have no explicit long-range electrostatics. PET-MAD's energies favour large dipoles more than r²SCAN's do, so it probably exaggerates differences between layers. The slab's free faces can set its gap. The melt's height is fixed by an assumed volume for each oxide, which the added thickness mostly repeats.", "note": "This is one small glass. Its step scatters from glass to glass by 0.6 to 1.2 V, depending on the layer, so only the mean of many is a prediction. A state's shares are as our DFT code divides it among the atoms, and another division would give other shares.", "caution": "Some of these results are doubtful; see the notes after them.", "zero_of_the_shifts": "The blank only adds HfO₂ to HfO₂, which should shift nothing, yet its vacuum step lies 0.26 ± 0.05 V from that of the stack with no layer, for an unknown cause. So the zero of these shifts is unsure by about that much, and those from the blank were mostly more negative than the measured ones.", "threshold_shift_of_all_cells_V": {"mean": -1.04, "standard_error": 0.076, "cells": 128, "mean_from_the_stack_with_no_layer": -0.775}, "r2SCAN": {"vacuum_step_hafnia_less_silica_eV": -0.174, "slab_gap_eV": 4.06, "highest_filled_state_shares": {"O": 0.96, "Si": 0.0, "Hf": 0.04, "Nd": 0.0, "Ba": 0.0}, "lowest_empty_state_shares": {"O": 0.61, "Si": 0.05, "Hf": 0.22, "Nd": 0.07, "Ba": 0.05}, "threshold_shift_V": -1.466, "largest_force_left_eV_per_angstrom": 0.057, "dopants": {"Ba": {"effective_coordination_number": 6.37, "oxygen_bond_angstrom": 2.736, "share_of_its_oxygens_on_Si": 0.64, "share_of_its_oxygens_on_Hf": 0.48}, "Nd": {"effective_coordination_number": 4.87, "oxygen_bond_angstrom": 2.36, "share_of_its_oxygens_on_Si": 0.44, "share_of_its_oxygens_on_Hf": 0.72}}, "Si_O_Si_bridges": 41, "oxygens_on_one_Si": 15, "O_O_bonds": 0}, "HSE06_on_that_structure": {"vacuum_step_hafnia_less_silica_eV": -0.249, "slab_gap_eV": 5.091}, "structure_from_the_learned_potentials": {"cell_angstrom": [10.5, 10.5, 30.0], "elements": "O O Si O Si O Si O O O O Si O Si O O Si O O O O O O Si O O O O Si O O O Si Si Si O O Si O O Si O Si O O Si Si O O Si O Si Si O Si Si O O O O O O O O O O O Si O O Si Si O O Hf Hf O O O Hf Hf O O O O Hf Hf O Hf O Hf Hf O O O O O O O Hf Hf O O O O O O O O O Hf Hf O O O Hf Hf O O Hf O Hf O O O O Hf O Hf Hf O Hf Hf O O O O O Hf O Hf O O O O O O O O Nd Ba O Ba O O Ba Nd Ba O O Nd Nd", "tags": "000011001110110101010000001100001000010110110011101011110100011001001010111221221112122122212111212211112111122112121222212221112221122212121221111111111111111111", "positions_angstrom": [[2.664, 7.051, 7.703], [5.564, 3.476, 8.175], [6.219, 0.589, 7.205], [2.446, 10.055, 9.115], [4.472, 1.916, 11.548], [7.677, 2.265, 11.202], [6.163, 3.412, 6.674], [1.375, 8.033, 5.67], [8.92, 5.561, 14.18], [6.98, 6.73, 10.436], [9.15, 8.58, 11.389], [8.824, 4.387, 7.492], [2.445, 5.195, 11.543], [7.143, 1.769, 12.757], [7.292, 1.156, 8.317], [2.862, 7.894, 12.333], [5.41, 6.345, 6.181], [3.904, 7.004, 10.128], [6.736, 7.254, 5.871], [0.102, 10.454, 10.133], [0.376, 8.959, 7.922], [8.032, 5.595, 8.172], [9.531, 3.603, 8.732], [0.558, 3.048, 8.754], [3.46, 4.846, 8.753], [6.916, 9.828, 6.47], [10.425, 8.603, 18.932], [7.954, 10.433, 10.373], [0.179, 8.973, 6.324], [4.008, 6.889, 5.487], [3.392, 2.081, 8.775], [5.607, 4.732, 5.857], [1.823, 3.659, 11.689], [7.649, 8.38, 6.662], [3.836, 6.4, 8.63], [9.908, 4.815, 6.352], [5.872, 1.86, 6.208], [9.343, 10.165, 11.143], [5.21, 6.528, 7.779], [1.048, 8.137, 10.385], [9.852, 6.865, 14.12], [7.77, 8.082, 8.272], [3.433, 6.509, 11.682], [9.545, 6.528, 9.965], [9.162, 8.438, 6.024], [3.307, 0.58, 8.152], [8.04, 6.777, 9.263], [9.836, 0.327, 12.506], [0.086, 6.849, 12.589], [0.934, 4.253, 6.246], [0.725, 3.636, 12.848], [4.21, 3.451, 9.038], [7.121, 1.271, 9.96], [4.927, 5.224, 18.951], [0.993, 9.371, 9.31], [5.221, 4.97, 17.356], [0.987, 2.714, 5.624], [4.654, 3.35, 10.596], [1.383, 4.032, 7.776], [1.86, 5.415, 5.613], [4.829, 0.07, 7.901], [1.156, 3.168, 10.245], [5.588, 1.077, 10.362], [2.594, 0.757, 6.697], [7.766, 3.491, 6.693], [5.585, 2.303, 12.766], [0.278, 0.039, 5.817], [2.464, 6.873, 6.083], [4.448, 3.604, 16.885], [0.528, 1.597, 8.006], [10.244, 7.415, 11.119], [1.073, 1.298, 6.476], [2.398, 6.744, 20.127], [2.944, 9.184, 19.572], [6.281, 5.14, 20.467], [2.416, 8.684, 24.093], [0.945, 8.687, 22.699], [8.838, 2.928, 17.017], [8.916, 8.695, 22.492], [2.417, 1.682, 24.092], [4.383, 0.009, 18.982], [5.259, 8.746, 18.502], [5.308, 6.892, 20.812], [1.27, 10.435, 24.513], [7.236, 0.181, 13.101], [2.416, 5.18, 24.09], [10.333, 3.433, 22.977], [0.461, 3.441, 20.845], [7.67, 5.186, 24.077], [3.714, 6.933, 24.462], [5.079, 6.934, 22.987], [1.518, 1.73, 20.507], [3.713, 10.433, 24.468], [8.237, 0.512, 19.85], [7.626, 6.06, 19.305], [0.541, 9.482, 16.632], [8.916, 1.684, 22.495], [4.718, 6.39, 16.825], [0.948, 5.183, 22.694], [5.077, 10.434, 22.989], [0.995, 5.279, 20.057], [10.301, 5.653, 18.332], [1.706, 2.508, 16.096], [0.004, 6.923, 20.922], [3.662, 8.688, 22.507], [5.506, 3.347, 20.933], [2.178, 4.27, 18.819], [3.372, 0.669, 17.214], [5.445, 0.124, 20.771], [6.192, 8.686, 22.693], [5.08, 3.433, 22.986], [8.881, 10.311, 14.381], [7.784, 3.489, 19.725], [6.194, 1.682, 22.7], [7.975, 0.268, 16.099], [10.335, 6.935, 22.975], [1.242, 8.537, 20.452], [8.967, 6.938, 24.445], [6.524, 10.432, 24.511], [7.669, 8.686, 24.078], [8.92, 5.186, 22.492], [4.017, 7.245, 18.888], [1.269, 3.434, 24.513], [8.965, 10.437, 24.455], [3.666, 1.681, 22.506], [5.956, 1.42, 18.489], [8.498, 4.566, 18.259], [3.29, 1.737, 19.627], [7.671, 1.683, 24.083], [10.331, 10.437, 22.98], [3.714, 3.43, 24.462], [1.749, 0.413, 15.941], [6.732, 1.705, 20.351], [6.194, 5.186, 22.692], [6.525, 3.438, 24.508], [1.272, 6.932, 24.508], [2.603, 9.923, 14.519], [8.964, 3.436, 24.448], [0.551, 7.558, 17.296], [3.666, 5.18, 22.506], [2.777, 2.718, 17.787], [0.948, 1.686, 22.698], [6.526, 6.936, 24.506], [0.619, 10.473, 20.883], [10.48, 0.928, 14.922], [4.726, 6.196, 12.591], [3.998, 0.338, 11.882], [2.908, 2.47, 12.056], [0.923, 1.675, 18.599], [9.523, 0.546, 18.041], [6.908, 4.974, 12.304], [9.15, 8.345, 14.302], [3.298, 7.319, 14.913], [6.791, 4.587, 17.058], [7.936, 2.54, 13.939], [7.509, 8.507, 20.242], [6.651, 2.179, 16.365], [5.726, 8.904, 11.255], [0.479, 6.779, 15.332], [2.421, 7.409, 17.495], [10.192, 3.353, 14.791], [2.002, 10.181, 12.39]]}, "structure_after_r2SCAN": {"cell_angstrom": [10.5, 10.5, 30.0], "elements": "O O Si O Si O Si O O O O Si O Si O O Si O O O O O O Si O O O O Si O O O Si Si Si O O Si O O Si O Si O O Si Si O O Si O Si Si O Si Si O O O O O O O O O O O Si O O Si Si O O Hf Hf O O O Hf Hf O O O O Hf Hf O Hf O Hf Hf O O O O O O O Hf Hf O O O O O O O O O Hf Hf O O O Hf Hf O O Hf O Hf O O O O Hf O Hf Hf O Hf Hf O O O O O Hf O Hf O O O O O O O O Nd Ba O Ba O O Ba Nd Ba O O Nd Nd", "tags": "000011001110110101010000001100001000010110110011101011110100011001001010111221221112122122212111212211112111122112121222212221112221122212121221111111111111111111", "positions_angstrom": [[2.664, 7.051, 7.703], [5.564, 3.476, 8.175], [6.219, 0.589, 7.205], [2.446, 10.055, 9.115], [4.433, 1.918, 11.548], [7.622, 2.342, 11.176], [6.163, 3.412, 6.674], [1.375, 8.033, 5.67], [8.7, 5.52, 13.944], [6.952, 6.757, 10.416], [9.093, 8.559, 11.225], [8.824, 4.387, 7.492], [2.434, 5.248, 11.498], [7.101, 1.85, 12.732], [7.292, 1.156, 8.317], [2.783, 7.98, 12.207], [5.41, 6.345, 6.181], [3.911, 7.048, 10.092], [6.736, 7.254, 5.871], [0.138, 10.467, 10.167], [0.376, 8.959, 7.922], [8.032, 5.595, 8.172], [9.531, 3.603, 8.732], [0.558, 3.048, 8.754], [3.46, 4.846, 8.753], [6.916, 9.828, 6.47], [10.115, 8.893, 18.56], [8.001, 10.518, 10.401], [0.179, 8.973, 6.324], [4.008, 6.889, 5.487], [3.392, 2.081, 8.775], [5.607, 4.732, 5.857], [1.796, 3.71, 11.68], [7.649, 8.38, 6.662], [3.836, 6.4, 8.63], [9.908, 4.815, 6.352], [5.872, 1.86, 6.208], [9.358, 10.145, 11.164], [5.21, 6.528, 7.779], [1.02, 8.121, 10.333], [9.585, 6.849, 13.934], [7.77, 8.082, 8.272], [3.396, 6.583, 11.62], [9.536, 6.491, 9.898], [9.162, 8.438, 6.024], [3.307, 0.58, 8.152], [8.02, 6.779, 9.256], [9.915, 0.133, 12.575], [-0.005, 6.866, 12.517], [0.934, 4.253, 6.246], [0.672, 3.741, 12.798], [4.21, 3.451, 9.038], [7.108, 1.296, 9.962], [4.57, 5.348, 18.572], [0.99, 9.38, 9.303], [4.942, 5.162, 16.988], [0.987, 2.714, 5.624], [4.655, 3.355, 10.59], [1.383, 4.032, 7.776], [1.86, 5.415, 5.613], [4.829, 0.07, 7.901], [1.158, 3.177, 10.232], [5.581, 1.078, 10.363], [2.594, 0.757, 6.697], [7.766, 3.491, 6.693], [5.52, 2.31, 12.772], [0.278, 0.039, 5.817], [2.464, 6.873, 6.083], [4.197, 3.808, 16.453], [0.528, 1.597, 8.006], [10.206, 7.402, 11.034], [1.073, 1.298, 6.476], [2.046, 6.934, 19.746], [2.608, 9.382, 19.21], [5.903, 5.319, 20.093], [1.959, 8.891, 23.673], [0.488, 8.894, 22.279], [8.533, 3.066, 16.854], [8.459, 8.902, 22.072], [1.961, 1.889, 23.672], [4.036, 0.194, 18.61], [4.922, 8.944, 18.117], [4.888, 7.094, 20.384], [0.813, 10.642, 24.094], [7.279, 0.281, 13.079], [1.96, 5.387, 23.67], [9.877, 3.64, 22.557], [0.042, 3.618, 20.407], [7.214, 5.392, 23.657], [3.258, 7.139, 24.043], [4.623, 7.141, 22.567], [1.145, 1.928, 20.078], [3.257, 10.64, 24.048], [7.834, 0.723, 19.522], [7.23, 6.282, 18.917], [-0.14, 9.566, 16.085], [8.46, 1.891, 22.075], [4.426, 6.603, 16.522], [0.492, 5.389, 22.274], [4.621, 10.641, 22.57], [0.665, 5.471, 19.72], [9.947, 5.875, 18.015], [1.524, 2.704, 15.743], [-0.359, 7.132, 20.505], [3.205, 8.895, 22.087], [5.069, 3.553, 20.537], [1.783, 4.416, 18.425], [3.077, 0.851, 16.878], [5.069, 0.312, 20.394], [5.735, 8.892, 22.274], [4.624, 3.64, 22.567], [8.834, 10.247, 14.469], [7.373, 3.742, 19.448], [5.737, 1.889, 22.28], [7.666, 0.35, 15.965], [9.878, 7.141, 22.556], [0.911, 8.744, 20.106], [8.51, 7.144, 24.025], [6.067, 10.639, 24.092], [7.212, 8.892, 23.659], [8.463, 5.393, 22.072], [3.694, 7.442, 18.539], [0.813, 3.641, 24.094], [8.508, 10.644, 24.035], [3.209, 1.888, 22.086], [5.584, 1.661, 18.138], [8.158, 4.771, 17.975], [2.946, 1.936, 19.269], [7.215, 1.89, 23.663], [9.875, 10.644, 22.56], [3.257, 3.636, 24.043], [1.355, 0.606, 15.79], [6.34, 1.922, 20.009], [5.737, 5.392, 22.273], [6.068, 3.644, 24.088], [0.816, 7.138, 24.088], [2.147, 10.037, 14.396], [8.508, 3.643, 24.028], [0.142, 7.7, 17.003], [3.209, 5.387, 22.086], [2.573, 2.929, 17.423], [0.491, 1.892, 22.278], [6.069, 7.143, 24.086], [0.249, 10.682, 20.479], [10.097, 1.241, 14.924], [4.662, 6.332, 12.573], [3.989, 0.352, 11.883], [2.879, 2.512, 12.025], [0.664, 1.698, 18.119], [9.176, 0.659, 17.781], [6.74, 4.957, 12.218], [8.774, 8.247, 14.105], [2.861, 7.306, 14.707], [6.514, 4.786, 16.701], [7.775, 2.763, 13.872], [7.063, 8.737, 19.824], [6.45, 2.37, 16.087], [5.804, 8.917, 11.468], [0.182, 6.748, 15.153], [2.021, 7.68, 17.16], [9.983, 3.529, 14.677], [1.958, 10.173, 12.226]]}, "notes_on_the_results": {"known_limit": "Where our DFT code holds a lanthanide's 4f shell in the core, it uses pslibrary's PAW files with an added f projector. That projector was set by agreement with VASP, so a repeat in VASP isn't wholly independent. "}, "run_times": ["melt and quench of 2 cells with the learned potential PET-MAD, 64 runs (162 atoms): 2,136 to 4,537 s each on 4 vCPUs (AMD EPYC, Intel Xeon).", "r²SCAN relaxation in our DFT code, 128 runs (162 atoms): 134 to 1,223 s each on 16 vCPUs (AMD EPYC, Intel Xeon).", "HSE06 single point in our DFT code, 4 runs (162 atoms): 414 to 756 s each on 16 vCPUs (AMD EPYC, Intel Xeon)."]}